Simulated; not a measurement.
{"film": "Ni", "face": "Ni(111)", "precursor": "Ni(dmap)2", "co_reactants": ["NH3", "H2"], "abbreviations": {"Hdmap": "1-dimethylamino-2-propanol, C5H13NO", "dmap": "1-dimethylamino-2-propoxide, C5H12NO"}, "about": "A calculated cycle of thermal atomic layer deposition (ALD), in growth on one face of the film itself, so it says nothing of nucleation on another material. Its values are calculated, and use a measurement only where they say so. The precursor and the process may never have been tried, and volatility wasn't calculated. * marks an adsorbed species, (g) a gas and (s) a solid. Formulas show which atoms are joined, and no multiple bonds.", "caveat": "In rev-vdW-DF2's tests of this slab with Cl, CO and an adatom, a finer k-mesh than the energies' moved an energy of adsorption by up to 0.01 eV (0.8%), a wider cell (where the site was the same) by 0.007 eV (0.4%), and more held layers by 0.01 eV (0.6%), where the percentages are of those energies' mean size. r²SCAN+rVV10 makes the clean slab a stronger magnet than rev-vdW-DF2 does (0.81 μB an atom against 0.65), and can stand apart on it: counted from CH₄ and H₂, it puts a C atom 0.48 eV higher, against at most 0.13 on the pure metals without spin.", "series": ["Thermal ALD on Ni(111) with NH3 and then H2, in which the metal's precursor changes", "Thermal ALD on Ni(111) from Ni(dmap)2, in which the co-reactant changes", "Thermal ALD from Ni(dmap)2 and NH3 and then H2, in which the film or its face changes"], "conditions": "Ni(dmap)2 at 10 Pa for 2 s, then NH3 at 100 Pa for 10 s, then H2 at 100 Pa for 10 s, each followed by 5 s in vacuum.", "method": {"slab": "The slab was cut from the crystal at rev-vdW-DF2's lattice (a = 3.497 Å), and is 6.1 Å thick, with its lowest 50% of atoms held. It's a magnet in rev-vdW-DF2, with up to 0.7 μB on an atom, and the learned potentials that proposed its structures take no spin.", "dft": "Plane-wave PAW DFT in our DFT code. Each adsorbed fragment and each step was calculated alone on a slab about 11 to 14 Å wide. Learned potentials proposed poses and paths, and rev-vdW-DF2 gave the structures and the adsorbates' harmonic vibrations. r²SCAN+rVV10, optB88-vdW and RPBE are single points on those. optB88-vdW is close kin to rev-vdW-DF2, so their agreement shows little. RPBE has no dispersion, and can leave a molecule unbound on those structures, which acts as a false barrier to its landing, so its kinetics means little for bulky precursors.", "network": "The steps were listed by rule: the loss of each ligand, the scissions of small fragments, chosen transfers of H and of ligands, and the ways to volatile products. A step outside that list may be faster. A metal complex or silane that any of our cycles doses is taken only in the pose in which it lands, even where a step makes it on the face. Some have a form that is lower by 0.2 to about 2 eV, so such a step can be far too slow. A larger ligand breaks down only by the one or two routes that a rough search with the learned potential PET-MAD found easiest, and takes H in one order. That choice matters: for one Ru precursor, adding other cycles' carbon fragments cut the growth 7 to 600 times, and the precursor's own deposition thousands of times.", "rates": "Harmonic transition-state theory, on the adsorbates' own modes less a saddle's lowest, with those under 50 cm⁻¹ raised to that, and ideal gases with their full entropy. There's no tunnelling, and equivalent paths count once. Diffusion and a molecule's landing in its adsorbed state are assumed to have no barrier. An atom joins or leaves a solid, with no barrier, as a bare adatom. On a flat face a lone one usually lies well above the solid, so the last ligand may leave more easily at a real step or island. A metal atom can also do so with one of the face's O, as at a kink, and in a further run with one halogen. Either can give etching, which may or may not be real. Where DFT's layers of a compound film's own elements, or of Al or Zn, gather into islands, atoms also pass straight between those and the solids, which can speed etching as well as growth, though a step's values are a lone adatom's. Other atoms first have to leave theirs.", "simulation": "Our own mean-field rate equations, with 15 sites a nm² and nothing fitted to measurements, ran from the clean face for up to 100 cycles. Residues can go on building up for thousands, so even a growth that isn't marked as still changing may later fall, or stop. By-products never return, one with a metal, Si or B but no C or H leaves no faster than its vapour pressure in that functional allows (where it isn't also a reactant, and the calculated solids and 100 Pa of O2 can make it up; RPBE's is often many powers of ten above the others', and can give false etching), and the face keeps its structure. In a cycle, residues stay on top and block the face, and a solid that their chemical potentials favour is only noted. The precursor was also run by itself, on the steps that all its cycles on this face share, and once more with its metal's carbides, nitrides, oxides and phosphides free to grow and one atomic layer of the film within reach. Any carbon of its own can also become graphite, with no barrier, in a third such run, and in no other. In those three its own O, and its N except on a nitride, are crowded as its other fragments are. No other solid has a surface of its own, so the model can miss the growth of an oxide that ends a real window. The cycles ended sooner only where they repeated exactly, or were very slow to integrate. Any others are marked as still changing if their deposit varied by over 5% plus 0.005 atoms a nm² in the last 30, unless they swing. A swing's mean can depend on the time steps. Bare foreign adatoms that are under 1e-20 a site name no solid, unless the face also holds islands of them, or bare carbon chains.", "crowding": "A fragment's binding weakens as in DFT's layers of it, or of one with the same two or more atoms other than H, and steeply beyond the densest, which a small cell can make too sharp for a large ligand. Any other, and NH3, is raised by the layer's spreading pressure times its van der Waals footprint, and if it's volatile by at most its binding. Any attraction in DFT's layers is left out, unless single atoms gather into islands. A gas with a calculated vapour pressure counts as volatile above 1e-4 Pa, a sharp switch that can itself start or stop the growth. Only this cycle's own layers lend their curves, so another cycle on this face may crowd the same fragment differently. A molecule that may lie on top of the layer takes almost no room, so one that evaporates slowly can pile up past a layer. A metal complex's saddle is raised as its reactants are, and any other by the mean of its two sides. There are no hydrogen bonds between unlike species, so NH3 and H2O are hindered too much. In 5678 of our rev-vdW-DF2 calculations of a fragment or a saddle in a layer of another, made after this rule was chosen, the mean rise was 0.52 eV, and 0.80 eV by this rule, whose mean error was 0.50 eV (77% of the rises' mean size). 40% of those layers were of O, CO, Cl or F, and 75% on pure metals. A full layer can jam, since a step's products need their whole size in it, which can give a false lack of growth. Growth can be very sensitive to those sizes: making one residue 7% smaller cut one cycle's a hundredfold, and giving fragments that differ only in H their own sizes, in place of one, moved some onsets by over 200 K, in several functionals alike. The model also assumes that H crowds only H, that bare metal atoms crowd only each other, that a co-reactant's own O, N, halogen, Si, B, Al or Zn species crowd only each other (but for O beside a halide or oxide precursor), and that all the rest crowd each other. In DFT's layers those groups do crowd each other. The assumption stands in for a real layer's defects and for reactions on top of it, so the groups' amounts can add up to more than a real face holds. One further run has a single group. Where a layer was calculated in two cells, and its lone fragment binds more strongly in the wider one than in the narrower, that gain is left out, as is any smaller repulsion."}, "checks_against_measurements": ["This model missed our pass mark against published processes (70% of each outcome right, and temperatures within 50 K, better than guessing their median and 75% in order). So did an earlier version, whose cases guided its changes. It ran at its own doses, on flat faces, and is fitted to no case, but wasn't built blind to any. Growth counted, self-limited or not, at any temperature that the paper tried, unless one foreign solid stayed favoured. The figures are rev-vdW-DF2's. Its new cases are too few for a pass. Of 6 processes that grew the metal, it grew it in 3, but all of those are just old cases with one more dose. In 6 that grew an oxide or a nitride, it grew no metal, but nothing else either. For 7 precursors, its temperatures of decomposition were a mean 219 K from the published ones (42% of the absolute temperature; +162 K with its sign), or 120 K (23%; +40 K) if their carbon can become graphite, against 85 K for guessing their median. Many of the published ones are only upper bounds, and one is disputed. On the old cases, which are no test of the changes, it grew the metal in 19 of the 24 that did (RPBE in 4, and rev-vdW-DF2 in 2 if every adsorbate crowds every other), and wrongly in 3 of the 11 that didn't. It was off by 78 K (16%; +58 K) in 18 lowest reported temperatures of growth, against 47 K for guessing, and by 267 K (50%; +255 K) in 8 of decomposition, or 126 K (24%; +37 K) with graphite, against 86 K. Temperatures outside 50 to 650 °C count as those ends, and without graphite 9 of the 15 precursors didn't decompose below 650 °C. Most of the processes that grew the metal burn the ligands of Ru, Rh or Ir, and none confirms the model's growth from a chloride, or of a silicide or an aluminide.", "The model also missed our pass mark on published processes for Co, Cu, Ni, Pt, W and four nitrides, with no silicide or aluminide among them. They were listed beforehand, but the model was then changed after runs on closely related cycles, and a few weren't calculated. In rev-vdW-DF2 it grew the metal in 13 of 15 that did (7 if every adsorbate crowds every other, and 4 in RPBE), though two of those were only a Cu precursor's own decomposition. The count stayed at 13 until more of nitrogen's steps were added, which made it 14, but that came after these results had been seen, so the gain is no test. It grew the metal in just 2 of 12 more that had been set aside as poorer tests. It grew a conducting nitride in 2 of 10 that did, and only from 450 °C. Of 28 that gave an oxide, another nitride or nothing, it wrongly grew the conductor in 11 (4 with that crowding), and nothing in 14. With O₂ or O₃ as the only co-reactant, all 12 processes of Co, Cu, Ni and W really gave oxides, but it gave the metal in 7. It was off by a mean 122 K (23% of the absolute temperature; +89 K with its sign) in 11 lowest reported temperatures of growth, most of all on the nitrides, against 79 K for guessing their median. In 11 temperatures of decomposition, many only bounds and none on Cu or Ni, it was off by 264 K (51%; +264 K), or 135 K (26%; +84 K) with graphite, against 66 K. Those figures count as 650 °C the 2 that didn't grow below that, and the 7 that didn't decompose (1 with graphite).", "Against the tabulated enthalpies of 26 whole reactions of 12 precursors (halides, carbonyls and RuO₄), for each molecule of precursor, the mean absolute error was 1.57 eV (47% of the mean size) in rev-vdW-DF2, 1.59 (47%) in r²SCAN+rVV10, 1.94 (57%) in optB88-vdW and 1.76 (52%) in RPBE. Every one was too far uphill in every method, so the methods' spread doesn't show this error. VASP repeated three of them in all but RPBE, and was a further 0.05 to 0.36 eV uphill (2% to 13% of the error). In rev-vdW-DF2, 93 differences between them of over 0.3 eV (5.1 on average) were 15% off, and 95% had the right sign. So rev-vdW-DF2 missed our pass mark (0.5 eV and 15%). For 3 that burn two precursors' ligands, the mean absolute error was 5.53 eV (8.9% of the mean size) in rev-vdW-DF2, 4.46 (7.1%) in r²SCAN+rVV10, 5.67 (9.1%) in optB88-vdW and 4.88 (7.8%) in RPBE. So rev-vdW-DF2 missed our pass mark (the same).", "Against 15 barriers of small molecules on Ru, Rh, Ir and NiAl, derived from measurements (three are those of functionals that match molecular beams, one of them RPBE), the mean absolute error was 0.41 eV (46% of the mean size) in rev-vdW-DF2, 0.50 (55%) in r²SCAN+rVV10, 0.35 (39%) in optB88-vdW and 0.16 (18%) in RPBE. On average rev-vdW-DF2 put the 7 from the gas 0.56 eV (77%) too low, the 5 splittings on the surface 0.29 eV (31%) too low and the 3 recombinations 0.28 eV (22%) too high. In rev-vdW-DF2, 29 differences between them of over 0.2 eV (0.87 on average) were 58% off, and 86% had the right sign. So rev-vdW-DF2 missed our pass mark (0.2 eV and 25%, with differences under 50% off and 85% right in sign). RPBE met it. Trends between faces are barely tested. No measured case had a halogen, a precursor or a large ligand, or was on Mo or a silicide.", "Against 9 binding energies of H, O and small molecules on Ru, Rh and Ir, derived from measurements, the mean absolute error was 0.33 eV (29% of the mean size) in rev-vdW-DF2, 0.49 (43%) in r²SCAN+rVV10, 0.33 (29%) in optB88-vdW and 0.29 (25%) in RPBE. In rev-vdW-DF2, all of them were too strong. RPBE's error is mostly that of NH₃ and two alkanes, which it binds too weakly or not at all. In rev-vdW-DF2, 7 differences between them of over 0.2 eV (0.61 on average) were 25% off, and 100% had the right sign. So rev-vdW-DF2 missed our pass mark (0.2 eV and 25%, with differences under 50% off and 85% right in sign). Trends between faces are barely tested. No measured case had a halogen, a precursor or a large ligand, or was on Mo or a compound."], "this_network": {"fragments": 80, "steps": {"with a saddle": 133, "with no saddle on their lowest proposed path": 2}, "layers": 17}, "how_steps_are_given": "Each functional's list is the reaction energy and the barrier (electronic, in eV), and log10 of the rate constant per second at 200, 300 and 400 °C. All are for the bare face, and count from reactants that lie apart, so crowding changes them. A rate is the constant times each reactant's coverage, and a landing's is for one site at its dose's pressure. The bonds and the prefactor are rev-vdW-DF2's, and the prefactor goes with the electronic barrier at 300 °C. The lists of fastest steps rank only scissions, chosen transfers and desorption, and not additions or most other reverse steps, which may be faster.", "cycle": {"simulation": "rev-vdW-DF2's at 275 °C", "outcome": "self-limited growth", "its last cycle's balance for each Ni atom, to two figures, without traces but with side reactions, which an endless supply of gas can make huge": "Ni(dmap)2(g) + 1.9 NH3(g) → Ni(s) + 1.8 CH3N(CH3)CH2C(CH3)O(g) + 0.8 HCN(g) + 4.3 H2(g) + 0.65 N2(g) + 0.086 H2O(g)", "route": "One closed route along that cycle's net flows, for one unit of Ni. Others run beside it, so its net reaction needn't be the balance. On balance this route takes up no NH3 and H2.", "net": {"reaction": "Ni(dmap)2(g) → Ni(s) + 2 CH3N(CH3)CH2C(CH3)O(g) + H2(g)", "electronic energy, and free energy at 200, 300 and 400 °C with each gas at 1 bar, in eV": {"rev-vdW-DF2": [1.03, -1.21, -1.61, -2.01], "r²SCAN+rVV10": [1.39, -0.84, -1.24, -1.64], "optB88-vdW": [1.13, -1.11, -1.51, -1.9], "RPBE": [0.17, -2.07, -2.47, -2.86]}, "agreement": "The functionals agree on the sign at 300 °C, where they differ by up to 1.23 eV, or 72% of its mean size.", "by_other_methods": {"about": "Enthalpy at 298 K, partly from measurement. The gases and the solid's free atoms are in each method, in Gaussians, with rev-vdW-DF2's vibrations. The atoms condense by their elements' measured enthalpies of sublimation (CRC Handbook, 2000), and a compound forms from its elements in rev-vdW-DF2. It has no spin–orbit coupling, whose lowering of a heavy atom would put deposition further downhill. No rate or simulation uses it. Against the tabulated enthalpies of 12 reductions of gaseous halides and oxides by H₂, the mean absolute error was 0.46 eV (20% of the mean size) in ωB97M-V, 0.55 (23%) in ωB97M(2) and 0.35 (15%) in CCSD(T). So ωB97M-V missed our pass mark (0.5 eV and 15%). On the 26 reactions by which the slabs' methods were checked, the mean absolute error was 0.72 eV (21% of the mean size) in ωB97M-V, 0.85 (25%) in ωB97M(2) and 0.32 (9.4%) in CCSD(T). On the 3 that burn ligands, the mean absolute error was 1.68 eV (2.7% of the mean size) in ωB97M-V, 1.68 (2.7%) in ωB97M(2) and 0.32 (2.1%) in CCSD(T) (on the 1 that gave a value). No scored case had Rh or Ir. The double hybrid ωB97M(2) can break down on Ni and Co complexes: it gives 4.0 eV for Ni(CO)4 → Ni + 4 CO, over twice CCSD(T)'s 1.9. No scored case had Co.", "enthalpy_at_25_°C_eV": {"CCSD(T)": 1.46, "ωB97M-V": 0.66, "ωB97M(2)": 1.64}}}, "doses": [{"dose": "Ni(dmap)2", "sum": "Ni(dmap)2(g) → Ni(s) + 2 CH3N(CH3)CH2C(CH3)O(g) + H2(g)", "steps": [{"step": "Ni(dmap)2(g) → Ni(dmap)2*", "rev-vdW-DF2": [-2.28, 0.0, 3.7, 3.7, 3.6], "r²SCAN+rVV10": [-2.98, 0.0, 3.7, 3.7, 3.6], "optB88-vdW": [-2.53, 0.0, 3.7, 3.7, 3.6], "RPBE": [0.22, 0.22, -3.9, -3.4, -3.0]}, {"step": "Ni(dmap)2* → Ni(CH3N(CH3)CH2C(CH3)O)(dmap)* + H*", "rev-vdW-DF2": [-0.42, 0.79, 7.4, 8.6, 9.5], "r²SCAN+rVV10": [-0.34, 1.04, 4.7, 6.4, 7.7], "optB88-vdW": [-0.31, 0.86, 6.6, 8.0, 9.0], "RPBE": [0.09, 0.63, 9.1, 10.0, 10.7], "bonds_at_the_saddle": "C–H 1.68 Å", "log10_prefactor": 15.6}, {"step": "Ni(CH3N(CH3)CH2C(CH3)O)(dmap)* → Ni(dmap)* + CH3N(CH3)CH2C(CH3)O*", "note": "Its lowest proposed path had no saddle. Any further barrier is the height of a pose on that path over the lowest one.", "rev-vdW-DF2": [0.13, 0.61, 7.5, 8.7, 9.6], "r²SCAN+rVV10": [0.05, 0.53, 8.3, 9.4, 10.2], "optB88-vdW": [0.16, 0.57, 7.9, 9.0, 9.9], "RPBE": [-0.26, 0.49, 8.8, 9.8, 10.5], "log10_prefactor": 14.1}, {"step": "Ni(dmap)* → Ni* + dmap*", "note": "Its lowest proposed path had no saddle. Any further barrier is the height of a pose on that path over the lowest one.", "rev-vdW-DF2": [0.31, 6.1, 7.0, 7.7], "r²SCAN+rVV10": [0.21, 0.36, 8.0, 8.6, 9.0], "optB88-vdW": [0.31, 0.56, 5.9, 6.9, 7.6], "RPBE": [0.78, 1.17, -0.6, 1.5, 3.0], "log10_prefactor": 11.8}, {"step": "dmap* → CH3N(CH3)CH2C(CH3)O* + H*", "rev-vdW-DF2": [0.16, 0.87, 5.5, 6.9, 7.9], "r²SCAN+rVV10": [0.29, 1.0, 4.2, 5.8, 7.0], "optB88-vdW": [0.25, 0.97, 4.5, 6.1, 7.2], "RPBE": [0.39, 1.01, 4.1, 5.7, 6.8], "bonds_at_the_saddle": "C–H 1.50 Å", "log10_prefactor": 14.6}, {"step": "CH3N(CH3)CH2C(CH3)O* → CH3N(CH3)CH2C(CH3)O(g)", "times": "2", "rev-vdW-DF2": [1.6, 1.6, 3.7, 6.5, 8.5], "r²SCAN+rVV10": [2.11, 2.11, -1.7, 2.1, 4.8], "optB88-vdW": [1.68, 1.68, 2.9, 5.9, 7.9], "RPBE": [-0.38, 0.0, 13.0, 13.1, 13.1], "log10_prefactor": 20.6}, {"step": "2 H* → H2*, with no saddle by assumption", "note": "Many starts of H2* fell apart as they relaxed on the learned potential PET-MAD, so the simulation lets it split and rejoin with no saddle, beside any path that has one. DFT didn't test that.", "reaction_energy_eV": {"rev-vdW-DF2": 0.82, "r²SCAN+rVV10": 0.85, "optB88-vdW": 0.79, "RPBE": 0.76}}, {"step": "H2* → H2(g)", "rev-vdW-DF2": [0.26, 0.26, 11.8, 12.2, 12.4], "r²SCAN+rVV10": [0.35, 0.35, 10.9, 11.4, 11.7], "optB88-vdW": [0.2, 0.2, 12.5, 12.7, 12.9], "RPBE": [0.0, 0.0, 13.0, 13.1, 13.1], "log10_prefactor": 14.4}, {"step": "Ni* → Ni(s)", "reaction_energy_eV": {"rev-vdW-DF2": -1.17, "r²SCAN+rVV10": -1.26, "optB88-vdW": -1.11, "RPBE": -1.05}}]}]}, "competing_reactions": {"fastest_steps_of_each_reactant_and_ligand": {"Ni(dmap)2*": [{"step": "Ni(dmap)2* → Ni(CH3N(CH3)CH2C(CH3)O)(dmap)* + H*", "values": "as above"}, {"step": "Ni(dmap)2* → Ni(CH3N(CH2)CH2CH(CH3)O)(dmap)* + H*", "rev-vdW-DF2": [-0.37, 0.81, 5.6, 6.8, 7.7], "r²SCAN+rVV10": [-0.42, 0.89, 4.8, 6.2, 7.2], "optB88-vdW": [-0.21, 0.92, 4.5, 5.9, 6.9], "RPBE": [0.2, 1.14, 2.1, 4.0, 5.3], "bonds_at_the_saddle": "C–H 1.53 Å", "log10_prefactor": 14.0}, {"step": "Ni(dmap)2* + H* → Ni(dmap)* + Hdmap*", "note": "Its top is the highest of several saddles.", "rev-vdW-DF2": [0.39, 0.95, 4.1, 5.8, 7.0], "r²SCAN+rVV10": [0.66, 1.14, 2.0, 4.1, 5.5], "optB88-vdW": [0.41, 0.99, 3.7, 5.4, 6.7], "RPBE": [-0.14, 1.03, 3.2, 5.0, 6.3], "bonds_at_the_saddle": "Ni–O 1.96 Å, O–H 1.44 Å", "log10_prefactor": 14.1}, {"step": "Ni(dmap)2* → Ni(dmap)2(g)", "rev-vdW-DF2": [2.28, 2.28, -6.0, -1.9, 1.1], "r²SCAN+rVV10": [2.98, 2.98, -13.4, -7.9, -4.1], "optB88-vdW": [2.53, 2.53, -8.7, -4.0, -0.8], "RPBE": [-0.22, 0.0, 13.0, 13.1, 13.1], "log10_prefactor": 18.2}], "NH3*": [{"step": "NH3* → NH3(g)", "rev-vdW-DF2": [0.98, 0.98, 5.8, 7.3, 8.4], "r²SCAN+rVV10": [1.05, 1.05, 5.0, 6.7, 7.9], "optB88-vdW": [0.99, 0.99, 5.7, 7.3, 8.4], "RPBE": [0.47, 0.47, 11.1, 11.8, 12.2], "log10_prefactor": 15.9}, {"step": "NH3* + N* → NH2* + NH*", "rev-vdW-DF2": [-0.27, 0.93, 3.7, 5.1, 6.2], "r²SCAN+rVV10": [-0.42, 0.9, 4.0, 5.3, 6.3], "optB88-vdW": [-0.25, 0.94, 3.6, 5.1, 6.1], "RPBE": [-0.13, 0.98, 3.1, 4.7, 5.7], "bonds_at_the_saddle": "N–H 1.16 Å, N–H 1.55 Å", "log10_prefactor": 13.3}, {"step": "NH3* + O* → NH2* + OH*", "rev-vdW-DF2": [0.24, 1.02, 3.0, 4.7, 5.9], "r²SCAN+rVV10": [-0.02, 0.79, 5.3, 6.7, 7.6], "optB88-vdW": [0.25, 1.0, 3.1, 4.8, 6.1], "RPBE": [0.4, 1.07, 2.4, 4.3, 5.6], "bonds_at_the_saddle": "N–H 2.39 Å, H–O 0.98 Å", "log10_prefactor": 13.6}, {"step": "NH3* → NH2* + H*", "rev-vdW-DF2": [0.02, 1.26, 0.5, 2.5, 4.0], "r²SCAN+rVV10": [-0.06, 1.28, 0.3, 2.4, 3.9], "optB88-vdW": [0.07, 1.32, -0.2, 2.0, 3.5], "RPBE": [0.22, 1.45, -1.5, 0.9, 2.6], "bonds_at_the_saddle": "N–H 1.50 Å", "log10_prefactor": 13.6}], "H2*": [{"step": "H2* → 2 H*", "rev-vdW-DF2": [-0.82, 0.07, 13.0, 13.1, 13.1], "r²SCAN+rVV10": [-0.85, 0.07, 13.0, 13.1, 13.1], "optB88-vdW": [-0.79, 0.1, 12.8, 12.9, 12.9], "RPBE": [-0.76, 0.09, 12.9, 13.0, 13.0], "bonds_at_the_saddle": "H–H 1.13 Å", "log10_prefactor": 13.7}, {"step": "H2* → H2(g)", "values": "as above"}], "dmap*": [{"step": "dmap* → CH3N(CH3)CH2C(CH3)O* + H*", "values": "as above"}, {"step": "dmap* → CH3N(CH2)CH2CH(CH3)O* + H*", "rev-vdW-DF2": [0.04, 0.88, 5.1, 6.4, 7.4], "r²SCAN+rVV10": [0.11, 0.9, 4.9, 6.3, 7.3], "optB88-vdW": [0.13, 0.99, 3.9, 5.5, 6.6], "RPBE": [0.28, 1.08, 2.9, 4.6, 5.9], "bonds_at_the_saddle": "C–H 1.53 Å", "log10_prefactor": 14.2}, {"step": "dmap* + NH3* → Hdmap* + NH2*", "rev-vdW-DF2": [0.86, 1.2, 0.3, 2.3, 3.7], "r²SCAN+rVV10": [1.18, 1.34, -1.1, 1.1, 2.7], "optB88-vdW": [0.88, 1.2, 0.3, 2.3, 3.7], "RPBE": [0.65, 1.18, 0.5, 2.5, 3.9], "bonds_at_the_saddle": "N–H 1.57 Å, O–H 1.06 Å", "log10_prefactor": 12.9}]}, "the_precursor_alone": {"about": "One dose and purge of the precursor on the clean face at 400 °C, in rev-vdW-DF2's simulation.", "gases_given_off_less_taken_up_per_nm2": {"CH3N(CH3)CH2C(CH3)O(g)": 92, "H2(g)": 63, "Ni(dmap)2(g)": -48, "HCN(g)": 3.1, "CO(g)": 2.8, "CO2(g)": 0.14, "C2H2(g)": 0.03}, "left_on_each_nm2": {"C2*": 4.7, "C*": 0.093}, "one_of_its_routes": "Ni(dmap)2(g) → Ni(s) + 2 CH3N(CH3)CH2C(CH3)O(g) + H2(g)", "steps": [{"step": "Ni(dmap)2(g) → Ni(dmap)2*", "values": "as above"}, {"step": "Ni(dmap)2* → Ni(CH3N(CH3)CH2C(CH3)O)(dmap)* + H*", "values": "as above"}, {"step": "Ni(CH3N(CH3)CH2C(CH3)O)(dmap)* → Ni(dmap)* + CH3N(CH3)CH2C(CH3)O*", "values": "as above"}, {"step": "Ni(dmap)* → Ni(CH3N(CH3)CH2C(CH3)O)* + H*", "rev-vdW-DF2": [0.11, 0.9, 5.8, 7.2, 8.2], "r²SCAN+rVV10": [0.34, 1.04, 4.4, 6.0, 7.2], "optB88-vdW": [0.17, 0.95, 5.3, 6.8, 7.8], "RPBE": [0.05, 0.99, 4.9, 6.4, 7.5], "bonds_at_the_saddle": "C–H 1.62 Å", "log10_prefactor": 15.1}, {"step": "Ni(CH3N(CH3)CH2C(CH3)O)* → Ni* + CH3N(CH3)CH2C(CH3)O*", "rev-vdW-DF2": [0.37, 0.68, 3.7, 4.9, 5.8], "r²SCAN+rVV10": [0.16, 0.35, 7.2, 7.8, 8.2], "optB88-vdW": [0.4, 0.71, 3.4, 4.7, 5.6], "RPBE": [1.12, 1.53, -5.4, -2.6, -0.6], "bonds_at_the_saddle": "Ni–O 2.56 Å", "log10_prefactor": 10.9}, {"step": "CH3N(CH3)CH2C(CH3)O* → CH3N(CH3)CH2C(CH3)O(g)", "times": "2", "values": "as above"}, {"step": "2 H* → H2*, with no saddle by assumption", "values": "as above"}, {"step": "H2* → H2(g)", "values": "as above"}, {"step": "Ni* → Ni(s)", "values": "as above"}]}, "by_thermodynamics": {"about": "Each reactant's most favourable overall reaction by itself or with the film, whatever its rate, among the calculated solids and this network's gases, by rev-vdW-DF2's free energy at 300 °C.", "Ni(dmap)2": {"reaction": "Ni(dmap)2(g) → Ni(s) + 3 C(s) + CO2(g) + N2(g) + 6 CH4(g)", "electronic energy, and free energy at 200, 300 and 400 °C with each gas at 1 bar, in eV": {"rev-vdW-DF2": [-3.19, -8.85, -9.89, -10.92], "r²SCAN+rVV10": [-3.03, -8.68, -9.73, -10.75], "optB88-vdW": [-3.25, -8.9, -9.94, -10.97], "RPBE": [-5.11, -10.76, -11.8, -12.83]}, "agreement": "The functionals agree on the sign at 300 °C, where they differ by up to 2.07 eV, or 20% of its mean size."}, "NH3": {"reaction": "NH3(g) → 3/2 H2(g) + 1/2 N2(g)", "electronic energy, and free energy at 200, 300 and 400 °C with each gas at 1 bar, in eV": {"rev-vdW-DF2": [0.84, -0.01, -0.12, -0.24], "r²SCAN+rVV10": [0.99, 0.14, 0.03, -0.09], "optB88-vdW": [0.77, -0.08, -0.19, -0.31], "RPBE": [0.8, -0.05, -0.16, -0.28]}, "agreement": "The functionals disagree on the sign at 300 °C, where they differ by up to 0.22 eV, or 176% of its mean size."}, "H2": "none"}, "decomposition_in_the_gas": {"method": "Single points in Gaussian bases in our DFT code, on PBE0-D3(BJ) structures, for the single steps that a search with the learned potential OrbMol-v2 found likeliest. Saddles have transition-state theory's rates, and bonds that break without one a ceiling, from rejoining at every collision. The rates are for 10 Pa of the vapour in 100 Pa of N2, and are forward ones alone, so less is lost where the products rejoin. Surfaces, chains and routes of several steps aren't counted, and can be far faster. Against 5 measured rates of silanes' and aluminium alkyls' eliminations at high pressure, the rates were off by a mean factor of 18.1 in ωB97M-V, 19.8 in PBE0-D3(BJ) and 86.0 in r²SCAN-D4. As free-energy barriers, in ωB97M-V, 8 differences between them of over 0.2 eV (0.68 on average) were 29% off, and 100% had the right sign. So ωB97M-V missed our pass mark (tenfold, with differences under 50% off and 85% right in sign). No transition metal's rate was checked, nor the slowing at low pressure. These rates aren't in the simulation.", "Ni(dmap)2": {"fastest_at_400_°C": "Ni(dmap)2 → NiH(dmap) + CH3N(CH3)CH2C(CH3)O", "doubts": ["Some of these results are doubtful; see the notes after them."], "log10 of the calculated channels' forward rate per second at 200, 300 and 400 °C": {"ωB97M-V": [-4.7, -1.4, 0.9], "PBE0-D3(BJ)": [-3.3, -0.3, 1.9], "r²SCAN-D4": [-3.3, 0.2, 2.5], "ωB97M(2)": [-8.7, -3.2, 0.1], "CCSD(T)": [-6.8, -1.6, 0.8]}, "notes_on_the_results": {"doubts": ["The total lacks Ni(dmap)2 → Ni(dmap)(CH3) + CH3N(CH3)CH2CHO, which has no rate but may be faster.", "The fastest channel, Ni(dmap)2 → NiH(dmap) + CH3N(CH3)CH2C(CH3)O, needs a change of spin, so its real rate may be lower by many powers of ten.", "ωB97M-V's energy of Ni(dmap)2 → NiH(dmap) + CH3N(CH3)CH2C(CH3)O is 44 kJ/mol below CCSD(T)'s 293 (both electronic), so the main value is unsure.", "The energy of Ni(dmap)2 → NiH(dmap) + CH3N(CH3)CH2C(CH3)O by ωB97M(2) lies 49 kJ/mol outside the other functionals' 243 to 262 (all electronic). Either side may be wrong."]}}, "NH3": {"fastest_at_400_°C": "NH3 → NH2 + H", "log10 of a ceiling on the calculated channels' forward rate per second at 200, 300 and 400 °C": {"ωB97M-V": [-38.2, -29.6, -23.6], "PBE0-D3(BJ)": [-36.8, -28.6, -22.7], "r²SCAN-D4": [-36.3, -28.1, -22.3], "ωB97M(2)": [-38.4, -29.8, -23.8], "CCSD(T)": [-37.9, -29.4, -23.5]}}, "H2": {"fastest_at_400_°C": "H2 → 2 H", "log10 of a ceiling on the calculated channels' forward rate per second at 200, 300 and 400 °C": {"ωB97M-V": [-39.8, -31.6, -25.8], "PBE0-D3(BJ)": [-38.0, -30.1, -24.5], "r²SCAN-D4": [-39.4, -31.3, -25.6], "ωB97M(2)": [-39.8, -31.6, -25.8], "CCSD(T)": [-40.2, -31.9, -26.1]}}}}, "simulated_growth": {"about": "Simulated every 25 °C. Growth is the metal's atoms a nm² in the last cycle, and counts from 0.15. It's unlimited, as in chemical vapour deposition, if it's over 30 or if a dose of the precursor by itself still deposits over a quarter as much after 200 to 1,900 s of it, on the shared steps, which lack any traps or routes that this cycle's add. That deposit may then still be changing, by tenfold or more. What one reactant deposits otherwise is named at about that share, and etching is a net loss of the metal. Such rates assume an endless supply of gas. Self-limited growth needn't be saturated, since the cycle may clear the residues that stop a reactant by itself. A window is where growth is self-limited, the metal's share of the deposit is within 9 at.% of the film's, the precursor doesn't go on depositing with its residues, and no foreign solid is named. One is named only if it's favoured at the end of every dose (in unlimited growth, of the precursor's), among the elements and the incomplete set of compounds, nearly all binary, that were calculated. The face also has to hold over one atom a nm² of each of its foreign elements, even if only in whole ligands, so a solid may be favoured within a window too. Of several, the one that gains most for each of its atoms is named, though another may be more stable. All four functionals put every checked deposition from a halide, a carbonyl or RuO4 too far uphill, by about half of its enthalpy's mean size, so a lack of growth, or etching, may be false even where they agree.", "doubt": "With no Hubbard U, rev-vdW-DF2 forms NiO from its elements with a static energy of -1.50 eV, 40% less in size than r²SCAN+rVV10's -2.51, so it may miss an oxide. The precursor's carbon has no sink in the model's main runs, so any that stays shuts the face, and limits the growth by assumption. A lack of deposition by the precursor alone, or a window's upper end, is therefore no sign that it's stable. In the other limit, if its carbon can also become graphite with no barrier, which may be too easy, the precursor alone first goes on depositing at 150 °C in rev-vdW-DF2. Only bare C atoms and chains become graphite, so any other fragments can jam the face, and delay that by over 100 K.", "rev-vdW-DF2": {"outcomes": {"50 to 100 °C": "no growth of Ni, with solid C favoured", "125 to 200 °C": "self-limited growth, with solid C favoured", "225 to 325 °C": "self-limited growth", "350 to 550 °C": "unlimited growth, with solid C favoured", "575 to 650 °C": "unlimited growth, with solid C favoured; the precursor by itself deposits more if its residues can form Ni3C (which is unstable to its elements at 300 °C, and so stands for an impure film)"}, "°C": [100, 150, 200, 250, 300, 350, 400], "Ni in a cycle": [0.061, 7.8, 12, 11, 16, 33, 48], "Ni from the precursor alone, with no sink for its carbon": [0, 0, 0, 0.0098, 0.024, 0.048, 0.12], "the same if its residues can form solids": [0, 0, 0.37, 0.51, 0.67, 0.75, 0.88], "Ni from the precursor alone, if its residues can form solids, and its carbon graphite, with no barrier": [0, 0.19, 0.34, 0.46, 0.6, 0.7, 0.84], "still_changing_in_the_last_cycle": "75 to 100 °C", "earlier_cycles_that_did_grow_where_the_last_doesn't,_if_ten_or_more": {"75 °C": 95, "100 °C": 54}, "C left in broken ligands by its first dose": [11, 11, 11, 9.6, 7.8, 8.6, 9.5], "at_100_°C_where_the_cycles_give_no_growth": {"left_on_each_nm2": {"NH*": 4.7, "CH3N(C)CH2CCH*": 3.1, "CH3N(C)CHC*": 0.5, "H*": 0.22}, "most_limiting_step": "Ni(dmap)2* → Ni(CH3N(CH3)CH2C(CH3)O)(dmap)* + H*, in the dose and purge of Ni(dmap)2. Its barrier on the bare face is 0.79 eV. Made ten times faster both ways, it raises the growth a few cycles later from 0.053 to 0.14, the most of 17 tried that pile up no residue. Over the last 20 of 200 more cycles the mean growth is 0.067 with that haste, and 0.028 without."}}, "r²SCAN+rVV10": {"outcomes": {"50 °C": "no growth of Ni, with solid NiO favoured", "75 to 125 °C": "no growth of Ni, with solid C favoured", "150 to 175 °C": "self-limited growth, with solid C favoured", "200 to 650 °C": "self-limited growth"}, "°C": [100, 150, 200, 250, 300, 350, 400], "Ni in a cycle": [0, 0.56, 1.7, 1.3, 1.3, 1.6, 2.1], "Ni from the precursor alone, with no sink for its carbon": [0, 0, 0, 0, 0, 0, 0], "Ni from the precursor alone, if its residues can form solids, and its carbon graphite, with no barrier": [0.021, 0.028, 1.9, 11, 120, 1100, 7400], "C left in broken ligands by its first dose": [11, 12, 11, 9.3, 9.0, 9.1, 9.5], "at_125_°C_where_the_cycles_give_no_growth": {"left_on_each_nm2": {"CH3N(C)CH2CCH*": 3.0, "NH*": 2.2, "H*": 0.71, "C2H2*": 0.37}, "most_limiting_step": "CH3N(C)CH2CCH* → CH3N(C)CH2C* + CH*, in the dose and purge of H2. Its barrier on the bare face is 1.27 eV. Made ten times faster both ways, it raises the growth a few cycles later from 0.08 to 0.24, the most of 45 tried that pile up no residue. Over the last 20 of 200 more cycles the mean growth is 0.26 with that haste, and 0.08 without."}}, "optB88-vdW": {"outcomes": {"50 to 75 °C": "no growth of Ni, with solid C favoured", "100 to 175 °C": "self-limited growth, with solid C favoured", "200 to 300 °C": "self-limited growth", "325 to 650 °C": "unlimited growth, with solid C favoured"}, "°C": [100, 150, 200, 250, 300, 350, 400], "Ni in a cycle": [0.26, 9.3, 18, 14, 18, 46, 65], "Ni from the precursor alone, with no sink for its carbon": [0.024, 0, 0.021, 0.27, 0.66, 3.6, 12], "the same if its residues can form solids": [0.024, 0, 0.84, 2.0, 3.5, 4.1, 4.4], "Ni from the precursor alone, if its residues can form solids, and its carbon graphite, with no barrier": [0.024, 0.25, 0.8, 1.8, 2.9, 3.6, 4.0], "still_changing_in_the_last_cycle": "100 to 125 °C", "C left in broken ligands by its first dose": [11, 11, 11, 10, 7.4, 8.9, 9.4], "at_75_°C_where_the_cycles_give_no_growth": {"left_on_each_nm2": {"CH3N(C)CH2CH(CH3)O*": 2.0, "NH*": 0.87, "CH3N(C)CH2CCH*": 0.42, "H*": 0.094}, "most_limiting_step": "Ni(dmap)2* → Ni(CH3N(CH3)CH2C(CH3)O)(dmap)* + H*, in the dose and purge of Ni(dmap)2. Its barrier on the bare face is 0.86 eV. Made ten times faster both ways, it raises the growth a few cycles later from 0.089 to 0.33, the most of 12 tried that pile up no residue. Over the last 20 of 200 more cycles the mean growth is 0.3 with that haste, and 0.074 without."}}, "RPBE": {"outcomes": {"50 to 650 °C": "no growth of Ni"}, "°C": [100, 150, 200, 250, 300, 350, 400], "Ni in a cycle": [0, 0, 0, 0, 0, 0, 0], "Ni from the precursor alone, with no sink for its carbon": [0, 0, 0, 0, 0, 0, 0], "Ni from the precursor alone, if its residues can form solids, and its carbon graphite, with no barrier": [0, 0, 0, 0, 0, 0, 0], "C left in broken ligands by its first dose": [0, 0, 0, 0, 0, 0, 0], "at_400_°C_where_the_cycles_give_no_growth": {"left_on_each_nm2": {"N*": 0.092}, "most_limiting_step": "Ni(dmap)2* → Ni(CH3N(CH3)CH2C(CH3)O)(dmap)* + H*, in the dose and purge of Ni(dmap)2. Its barrier on the bare face is 0.63 eV. Made ten times faster both ways, it raises the growth a few cycles later from 0.0001 to 0.00099, the most of 17 tried that pile up no residue. Over the last 20 of 200 more cycles the mean growth is 0.00099 with that haste, and 0.0001 without."}}, "rev-vdW-DF2, if every adsorbate crowds every other": {"50 °C": "no growth of Ni", "75 to 100 °C": "no growth of Ni, with solid C favoured", "125 to 200 °C": "self-limited growth, with solid C favoured", "225 to 250 °C": "self-limited growth", "275 to 325 °C": "self-limited growth; the precursor by itself deposits more if its residues can form Ni3C (which is unstable to its elements at 300 °C, and so stands for an impure film)", "350 to 650 °C": "unlimited growth, with solid C favoured; the precursor by itself deposits more if its residues can form Ni3C (which is unstable to its elements at 300 °C, and so stands for an impure film)"}}, "one_simulated_cycle": {"about": "Cycle 3 of rev-vdW-DF2's simulation at 275 °C, on each nm². Only the largest amounts are given.", "doses": [{"dose": "Ni(dmap)2", "gases_given_off_less_taken_up": {"CH3N(CH3)CH2C(CH3)O(g)": 22, "H2(g)": 22, "Ni(dmap)2(g)": -12, "HCN(g)": 2.6, "CO2(g)": 0.41, "CO(g)": 0.34, "H2O(g)": 0.21}, "left_after_its_purge": {"N*": 2.1, "C2*": 1.9, "CHC*": 1.8, "O*": 0.84, "CN*": 0.12}}, {"dose": "NH3", "gases_given_off_less_taken_up": {"H2(g)": 40, "NH3(g)": -28, "N2(g)": 8.0, "HCN(g)": 5.8}, "left_after_its_purge": {"N*": 6.9, "CN*": 1.8, "O*": 0.84}}, {"dose": "H2", "gases_given_off_less_taken_up": {"H2(g)": -9.1, "NH3(g)": 4.5, "HCN(g)": 1.5, "H2O(g)": 0.84, "CH4(g)": 0.34}, "left_after_its_purge": {"N*": 2.6}}]}, "simulated_window_up_to_400_°C": {"rev-vdW-DF2": "225 to 325 °C", "r²SCAN+rVV10": "200 to 400 °C", "optB88-vdW": "200 to 300 °C", "RPBE": "none", "agreement": "The functionals disagree on whether there is one.", "rev-vdW-DF2, if every adsorbate crowds every other": "225 to 250 °C", "what the precursor's own deposition leaves of each window if its carbon can also become graphite with no barrier": {"rev-vdW-DF2": "225 to 325 °C", "r²SCAN+rVV10": "none", "optB88-vdW": "200 to 300 °C"}, "caveat": "Within rev-vdW-DF2's window, a long dose of the precursor by itself favours solid C. It might go on decomposing on that solid, which the model can't show, so a real window may end far lower.", "solids_within_a_cycle": "At 275 °C rev-vdW-DF2 favours solid C after Ni(dmap)2, by 1.06 eV an atom; and Ni3N (which is unstable to its elements at 300 °C, and so stands for an impure film) after NH3, by 0.07 eV an atom. The model keeps such atoms on top, for another dose to remove, so a real film may be less pure, or that solid.", "self-limited growth, without the window's other conditions": {"rev-vdW-DF2": "125 to 325 °C", "r²SCAN+rVV10": "150 to 400 °C", "optB88-vdW": "100 to 300 °C", "RPBE": "none"}}}